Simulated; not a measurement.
{"material": "amorphous Ti₇₃Al₂₇ oxide", "nominal_atomic_percent": {"Al": 9.42, "O": 65.1, "Ti": 25.48}, "how_its_cells_were_made": "The learned potential PET-MAD-S 1.6 cooled 6 melts of about 102 atoms (starting temperature 3000 to 3300 K) at 67 to 74 K/ps, with its pressure corrected to DFT's, to 45% of their starting temperature, and then to 300 K in a few ps. VASP, in r²SCAN+rVV10 without spin, then relaxed each glass's atoms and volume at 0 K. Springs kept the hot anions from pairing. So fast a quench leaves more disorder than a real glass has, and the composition may really crystallise or unmix.", "cell": "Number 2 of 5. One cell's values scatter about the glass's.", "atoms_in_the_cell": {"Al": 10, "O": 67, "Ti": 26}, "structure": {"method": "A learned potential's quench, last relaxed in r²SCAN+rVV10 by our DFT code.", "cubic_cell_side_angstrom": 10.354, "positions_angstrom": {"Al": [[5.14, 2.22, 0.41], [6.05, 5.97, 2.81], [0.17, 2.06, 3.69], [5.28, 4.94, 0.13], [2.74, 0.85, 8.94], [9.79, 7.93, 0.24], [7.39, 7.97, 4.17], [2.96, 9.07, 6.17], [1.35, 3.56, 1.57], [8.88, 5.08, 9.8]], "O": [[9.86, 6.96, 1.83], [6.82, 1.66, 0.78], [2.2, 10.29, 10.32], [0.07, 5.66, 4.38], [0.97, 2.48, 0.27], [1.74, 2.13, 8.27], [7.65, 3.2, 3.01], [10.1, 6.35, 6.8], [6.59, 9.39, 5.01], [1.58, 5.25, 1.41], [3.14, 7.71, 4.94], [2.43, 6.29, 7.67], [5.7, 7.58, 3.52], [0.13, 4.68, 9.12], [6.84, 7.23, 6.2], [3.72, 5.56, 9.9], [5.83, 4.57, 4.04], [6.85, 1.39, 8.38], [1.2, 4.04, 6.57], [9.58, 0.6, 4.23], [4.44, 8.34, 7.04], [6.3, 0.42, 2.92], [6.89, 8.89, 8.51], [1.14, 0.88, 2.51], [1.72, 2.14, 4.58], [5.29, 0.46, 6.53], [5.94, 6.57, 8.82], [8.01, 4.93, 5.76], [4.71, 5.46, 7.01], [8.47, 6.82, 9.98], [4.96, 3.72, 1.43], [1.0, 7.17, 9.91], [9.15, 2.72, 7.41], [3.15, 4.65, 4.77], [3.8, 9.62, 2.93], [9.85, 0.78, 9.4], [0.97, 8.53, 3.74], [6.33, 3.45, 6.85], [4.51, 2.07, 4.0], [3.73, 8.19, 9.64], [2.94, 0.16, 5.05], [5.76, 9.14, 0.78], [0.41, 0.86, 6.49], [4.13, 5.82, 2.67], [8.72, 3.1, 9.87], [8.31, 10.17, 6.88], [2.94, 7.89, 1.63], [8.18, 9.14, 0.14], [3.66, 2.8, 6.75], [7.22, 1.74, 5.19], [9.87, 8.56, 8.67], [6.16, 6.24, 1.0], [4.08, 1.01, 1.35], [9.04, 0.99, 1.67], [5.88, 3.57, 9.52], [10.22, 3.38, 2.5], [8.55, 4.73, 1.17], [9.47, 3.02, 4.92], [0.1, 9.26, 1.25], [8.09, 8.98, 2.73], [7.77, 6.27, 3.37], [2.72, 2.98, 2.49], [2.78, 0.02, 7.43], [1.27, 8.38, 6.54], [4.34, 1.53, 9.22], [7.83, 4.99, 8.34], [9.11, 8.22, 4.8]], "Ti": [[8.32, 2.72, 1.44], [0.79, 7.24, 7.94], [7.27, 10.27, 1.51], [8.65, 9.87, 8.67], [7.51, 3.05, 8.44], [2.43, 6.51, 0.52], [4.08, 4.0, 3.24], [6.8, 7.7, 10.12], [9.98, 4.58, 5.88], [5.84, 0.73, 4.59], [4.09, 6.96, 8.39], [9.88, 9.47, 3.12], [7.25, 3.58, 4.77], [3.06, 4.6, 6.49], [5.21, 1.94, 7.54], [0.33, 7.48, 5.07], [2.11, 1.51, 6.28], [0.17, 2.89, 8.86], [6.59, 5.58, 7.07], [3.01, 1.09, 3.32], [6.19, 8.94, 6.79], [3.85, 7.7, 3.36], [0.55, 0.59, 0.65], [9.34, 5.55, 2.64], [9.11, 1.22, 6.02], [3.88, 9.54, 0.97]]}}, "density": {"method": "The volume that VASP's r²SCAN+rVV10 gave after the learned potential's quench.", "known_error": "It was 4% from the measured density (root mean square) in 45 oxide glasses and dense films.", "g_per_cm3": 3.87}, "thermal_conductivity": {"method": "Calculated by the harmonic theory of Allen and Feldman, in r²SCAN+rVV10 without spin, by our plane-wave PAW DFT code. That relaxed the cell's atoms again at its volume, to 0.003 eV/Å, and found its force constants by perturbation theory, at 500 eV and Γ. They were interpolated to 4×4×4 wavevectors, with the long-ranged forces of the Born charges. A mode's diffusivity sums its couplings to the others by the heat flux, and we gave that sum's delta function a Gaussian's standard deviation of 1.3 meV, which is four spacings of the lower half of the modes. The modes have Bose–Einstein statistics, and the structure is frozen at every temperature. Anharmonicity, the long free paths of sound waves, any electrons' heat and a film's interfaces are left out.", "known_error": "It usually reads low, and it failed its check on films. For about 55 bulk oxide glasses at room temperature, it gave a median 0.8 of the measured value, and 0.65 to 1.1 for eight in ten. About a quarter of those were measured as diffusivities, which we multiplied by our own heat capacities. For 19 oxide and nitride films the median was 0.8 too, but that range was 0.5 to 1.6, and it predicted the changes between one laboratory's films no better than assuming none. In–Zn and In–Ga–Zn oxides read 0.45 to 0.75, and no oxide of Hf or Zr could be checked. Other temperatures are nearly unchecked, and the cold values can be much lower still, as Si₃N₄'s was at 100 K.", "at_300_k_w_per_m_k": 1.36, "along_x_y_and_z_at_300_k_w_per_m_k": [1.31, 1.37, 1.41], "by_temperature_w_per_m_k": {"100 K": 0.569, "150 K": 0.87, "200 K": 1.09, "250 K": 1.25, "300 K": 1.36, "400 K": 1.5, "500 K": 1.58, "600 K": 1.63}}, "dielectric_response": {"method": "Perturbation theory in r²SCAN+rVV10 by our DFT code, on a shifted 2×2×2 mesh, with the ions' part from the harmonic modes at Γ. One soft mode can dominate that part in a cell.", "known_error": "These weren't themselves checked against measurements. In 356 oxide cells both constants were a median 2% above those of a method in VASP, whose static constant erred by about 25% against measured oxides. That one was 1.6 to 1.8 times too high for five of nine films with much La or Zr, and only 0.4 to 0.6 of the four highest measured constants, those of Nb₂O₅, SrTa₂O₆, LaLuO₃ and a bismuth borate.", "electronic_dielectric_constant": 5.06, "static_dielectric_constant": 27.7, "mean_born_charges_e": {"Al": 3.27, "O": -2.47, "Ti": 5.12}}, "notes_on_the_results": {"remarks": ["One melt gave no relaxation. The relaxation stalled."]}, "run_times": ["r²SCAN+rVV10 relaxation, perturbation theory with a field and Allen–Feldman sums in our DFT code (103 atoms): 503 s on 16 vCPUs (AMD EPYC)."]}